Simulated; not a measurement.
{"formula": "Sc8C4N", "space_group": "R-3m", "property": "magnetic ground state among collinear orders", "method": {"name": "r²SCAN", "program": "dft", "known_error": "On metals with no moment on V to Ni or in an f shell in our tests, it told rightly whether a magnet has a net moment or is an antiferromagnet in 4 of 7, gave moments to 7 of 18 that have no magnetic order, and made weak magnets' moments several times too large. Its competing phases and elements may have used any of our builds. Put on one zero, their energies agreed within 0.13 meV per atom in nine of ten, but about one magnetic run in fifty ended in another state."}, "notes": ["The moments are spins alone, and a site's is that within a sphere whose radius is about 0.4 of its atom's shortest bond.", "A label such as Sc1 counts that element's sites, in the structure's order.", "r²SCAN can give a metal moments that are too large, or that the real one lacks, and can choose the wrong order."], "caution": "Some of these results are doubtful; see the notes after them.", "structure": {"cell": {"a": 6.624, "c": 16.251}, "sites": [["Sc", "6c", 0, 0, 0.2607], ["Sc", "18h", 0.1608, 0.8392, 0.589], ["C", "3a", 0, 0, 0], ["C", "9e", 0.5, 0, 0], ["N", "3b", 0, 0, 0.5]], "relaxed_in": "r²SCAN", "starting_structure": "a calculated one from the Alexandria database"}, "values": {"magnetic_order": "ferromagnetic", "kind_of_order_is_decided_in_this_method": false, "net_moment_μB_per_formula_unit": 1.09, "magnetisation_T": 0.062, "site_moments_μB": {"Sc1": 0.05}, "spin_polarisation_at_fermi_level_percent": -51, "list_of_orders": [{"order": "parallel spins", "energy_meV_per_magnetic_atom": 0}, {"order": "no moments", "energy_meV_per_magnetic_atom": 78}]}, "ground_state": {"method": "r²SCAN", "program": "dft", "energy_above_hull_meV_per_atom": 36}, "notes_on_the_results": {"notes": ["A rougher run with slight opposed spins ended close enough in energy to parallel spins that those may not be the lowest, so the kind of order isn't decided.", "By their coarse meshes of k-points, the list's energies can be several meV off.", "The polarisation is averaged over about 0.1 eV, and is negative since it favours the minority spin.", "This is the lowest state found from seven collinear starts. The list's distances and energies, per magnetic atom, are from rougher runs with fewer k-points, on the structure relaxed from parallel spins. With the two compared states relaxed and with the full k-points, the best other state lies 77 meV per magnetic atom higher. Most of the moment lies outside the spheres of the atoms that count as magnetic, so these energies aren't couplings between those atoms' spins. One rougher run, whose opposed spins are slight within the atomic spheres, ended 8.1 meV per magnetic atom above parallel spins, and isn't counted among the other states. So parallel spins may lead by less or not at all. The atoms that count as magnetic here are 1/4 of the Sc.", "It isn't a half-metal: the majority spin has a gap of 0.23 eV, but the Fermi level lies 0.13 eV above it."]}}